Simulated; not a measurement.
{"series": "On MgF₂(110), one Mg atom takes one Me₂amd after another", "what_changes": "their number", "about": "These values are gathered from the members' own records, and the series may have further members that aren't given here. A pair of members is compared in the methods that have both. The methods disagree on it if two put it in opposite orders, each by more than any stated margin, and it's otherwise too close to tell if one is within that margin. Signs are counted likewise. A percentage is null where the mean size is within the margin. Agreement between methods doesn't show that they're right.", "quantities": [{"quantity": "the energy to take up the last ligand from its acid, in eV", "methods_and_checks": ["A model of a step in thermal atomic layer etching. Materials and reagents are varied systematically, so this pair needn't be a known or workable etch. Each value is the energy of its equation's right side less the left, so a large positive one is a very unfavourable step. What isn't in square brackets is a gas. Each gas is the one written molecule, though some would condense or form dimers, as those of Al and Ga do strongly. Plane-wave PAW DFT, with no zero-point terms. Learned potentials proposed the structures, r²SCAN+rVV10 converged them, and any other method is a single point on those. RPBE has no dispersion term, so can put a state that dispersion binds, as it does a large adsorbed molecule, far too high. This sort missed our check against the temperatures at which chlorosilanes and TiCl₄ begin to etch fluoride powders, which tests only an order. Over 17 cases, the energy of an atom's whole removal from one flat face in r²SCAN+rVV10 put 28 of 38 like pairs (74%) in the measured order, where the mark was 75% and chance gives 50%. Those cases rest on seven slabs, and no other ligand or sort of surface was tested. With two or more ligands on the atom, one search alone can miss a far lower form. "], "members": [{"member": "1", "note": "[surface] + H(Me₂amd) → [Mg with 1 Me₂amd] + HF. Me₂amd is N,N'-dimethylacetamidinate.", "r²SCAN+rVV10": 0.41, "HSE06-D3(BJ)": 0.29, "rev-vdW-DF2": 0.47, "RPBE": 1.29, "ωB97M-V": 0.34}, {"member": "2", "note": "[Mg with 1 Me₂amd] + H(Me₂amd) → [Mg with 2 Me₂amd] + HF. Me₂amd is N,N'-dimethylacetamidinate. By a learned potential, the surface with 2 Me₂amd on its Mg atom and 2 F fewer is metastable by about 1.4 eV. Its own record lists a doubt.", "r²SCAN+rVV10": 1.82, "HSE06-D3(BJ)": 1.81, "rev-vdW-DF2": 1.85, "RPBE": 2.98, "ωB97M-V": 1.72}], "agreement": {"margin": 0.03, "all methods but RPBE": {"on_each_member's_sign": {"agree": 2, "disagree": 0}, "on_each_pair's_order": {"agree": 1, "disagree": 0}}, "all methods": {"on_each_member's_sign": {"agree": 2, "disagree": 0}, "on_each_pair's_order": {"agree": 1, "disagree": 0}}, "HSE06-D3(BJ) against r²SCAN+rVV10": {"on_each_member's_sign": {"agree": 2, "disagree": 0}, "on_each_pair's_order": {"agree": 1, "disagree": 0}, "mean_difference": -0.065, "mean_absolute_difference_as_percent_of_the_mean_size": 5.8, "mean_absolute_difference_in_changes_between_members_as_percent_of_their_mean_size": 7.8}, "rev-vdW-DF2 against r²SCAN+rVV10": {"on_each_member's_sign": {"agree": 2, "disagree": 0}, "on_each_pair's_order": {"agree": 1, "disagree": 0}, "mean_difference": 0.045, "mean_absolute_difference_as_percent_of_the_mean_size": 4.0, "mean_absolute_difference_in_changes_between_members_as_percent_of_their_mean_size": 2.1}, "ωB97M-V against r²SCAN+rVV10": {"on_each_member's_sign": {"agree": 2, "disagree": 0}, "on_each_pair's_order": {"agree": 1, "disagree": 0}, "mean_difference": -0.085, "mean_absolute_difference_as_percent_of_the_mean_size": 7.6, "mean_absolute_difference_in_changes_between_members_as_percent_of_their_mean_size": 2.1}, "RPBE against r²SCAN+rVV10": {"on_each_member's_sign": {"agree": 2, "disagree": 0}, "on_each_pair's_order": {"agree": 1, "disagree": 0}, "mean_difference": 1.02, "mean_absolute_difference_as_percent_of_the_mean_size": 91.5, "mean_absolute_difference_in_changes_between_members_as_percent_of_their_mean_size": 19.9}}}, {"quantity": "the energy for the atom to leave with its ligands, in eV", "methods_and_checks": ["A model of a step in thermal atomic layer etching. Materials and reagents are varied systematically, so this pair needn't be a known or workable etch. Each value is the energy of its equation's right side less the left, so a large positive one is a very unfavourable step. What isn't in square brackets is a gas. Each gas is the one written molecule, though some would condense or form dimers, as those of Al and Ga do strongly. Plane-wave PAW DFT, with no zero-point terms. Learned potentials proposed the structures, r²SCAN+rVV10 converged them, and any other method is a single point on those. RPBE has no dispersion term, so can put a state that dispersion binds, as it does a large adsorbed molecule, far too high. This sort missed our check against the temperatures at which chlorosilanes and TiCl₄ begin to etch fluoride powders, which tests only an order. Over 17 cases, the energy of an atom's whole removal from one flat face in r²SCAN+rVV10 put 28 of 38 like pairs (74%) in the measured order, where the mark was 75% and chance gives 50%. Those cases rest on seven slabs, and no other ligand or sort of surface was tested. With two or more ligands on the atom, one search alone can miss a far lower form. "], "members": [{"member": "1", "note": "[Mg with 1 Me₂amd] → [vacancy] + MgF(Me₂amd). In r²SCAN+rVV10 the vacancy can heal by 1.0 eV.", "r²SCAN+rVV10": 5.72, "HSE06-D3(BJ)": 5.53, "rev-vdW-DF2": 4.93, "RPBE": 3.13, "ωB97M-V": 5.56}, {"member": "2", "note": "[Mg with 2 Me₂amd] → [vacancy] + Mg(Me₂amd)₂. By a learned potential, the surface with 2 Me₂amd on its Mg atom and 2 F fewer is metastable by about 1.4 eV. In r²SCAN+rVV10 the vacancy can heal by 1.0 eV. Its own record lists a doubt.", "r²SCAN+rVV10": 4.14, "HSE06-D3(BJ)": 3.92, "rev-vdW-DF2": 3.38, "RPBE": 0.54, "ωB97M-V": 4.12}], "agreement": {"margin": 0.03, "all methods but RPBE": {"on_each_member's_sign": {"agree": 2, "disagree": 0}, "on_each_pair's_order": {"agree": 1, "disagree": 0}}, "all methods": {"on_each_member's_sign": {"agree": 2, "disagree": 0}, "on_each_pair's_order": {"agree": 1, "disagree": 0}}, "HSE06-D3(BJ) against r²SCAN+rVV10": {"on_each_member's_sign": {"agree": 2, "disagree": 0}, "on_each_pair's_order": {"agree": 1, "disagree": 0}, "mean_difference": -0.205, "mean_absolute_difference_as_percent_of_the_mean_size": 4.2, "mean_absolute_difference_in_changes_between_members_as_percent_of_their_mean_size": 1.9}, "rev-vdW-DF2 against r²SCAN+rVV10": {"on_each_member's_sign": {"agree": 2, "disagree": 0}, "on_each_pair's_order": {"agree": 1, "disagree": 0}, "mean_difference": -0.775, "mean_absolute_difference_as_percent_of_the_mean_size": 15.7, "mean_absolute_difference_in_changes_between_members_as_percent_of_their_mean_size": 1.9}, "ωB97M-V against r²SCAN+rVV10": {"on_each_member's_sign": {"agree": 2, "disagree": 0}, "on_each_pair's_order": {"agree": 1, "disagree": 0}, "mean_difference": -0.09, "mean_absolute_difference_as_percent_of_the_mean_size": 1.8, "mean_absolute_difference_in_changes_between_members_as_percent_of_their_mean_size": 8.9}, "RPBE against r²SCAN+rVV10": {"on_each_member's_sign": {"agree": 2, "disagree": 0}, "on_each_pair's_order": {"agree": 1, "disagree": 0}, "mean_difference": -3.09, "mean_absolute_difference_as_percent_of_the_mean_size": 62.8, "mean_absolute_difference_in_changes_between_members_as_percent_of_their_mean_size": 63.9}}}, {"quantity": "the energy of the whole removal from this site, in eV", "methods_and_checks": ["A model of a step in thermal atomic layer etching. Materials and reagents are varied systematically, so this pair needn't be a known or workable etch. Each value is the energy of its equation's right side less the left, so a large positive one is a very unfavourable step. What isn't in square brackets is a gas. Each gas is the one written molecule, though some would condense or form dimers, as those of Al and Ga do strongly. Plane-wave PAW DFT, with no zero-point terms. Learned potentials proposed the structures, r²SCAN+rVV10 converged them, and any other method is a single point on those. RPBE has no dispersion term, so can put a state that dispersion binds, as it does a large adsorbed molecule, far too high. This sort missed our check against the temperatures at which chlorosilanes and TiCl₄ begin to etch fluoride powders, which tests only an order. Over 17 cases, the energy of an atom's whole removal from one flat face in r²SCAN+rVV10 put 28 of 38 like pairs (74%) in the measured order, where the mark was 75% and chance gives 50%. Those cases rest on seven slabs, and no other ligand or sort of surface was tested. With two or more ligands on the atom, one search alone can miss a far lower form. "], "members": [{"member": "1", "note": "[surface] + H(Me₂amd) → [vacancy] + MgF(Me₂amd) + HF. In r²SCAN+rVV10 the vacancy can heal by 1.0 eV.", "r²SCAN+rVV10": 6.13, "HSE06-D3(BJ)": 5.82, "rev-vdW-DF2": 5.41, "RPBE": 4.42, "ωB97M-V": 5.9}, {"member": "2", "note": "[surface] + 2 H(Me₂amd) → [vacancy] + Mg(Me₂amd)₂ + 2 HF. In r²SCAN+rVV10 the vacancy can heal by 1.0 eV. Its own record lists a doubt.", "r²SCAN+rVV10": 6.37, "HSE06-D3(BJ)": 6.03, "rev-vdW-DF2": 5.71, "RPBE": 4.81, "ωB97M-V": 6.18}], "agreement": {"margin": 0.03, "all methods but RPBE": {"on_each_member's_sign": {"agree": 2, "disagree": 0}, "on_each_pair's_order": {"agree": 1, "disagree": 0}}, "all methods": {"on_each_member's_sign": {"agree": 2, "disagree": 0}, "on_each_pair's_order": {"agree": 1, "disagree": 0}}, "HSE06-D3(BJ) against r²SCAN+rVV10": {"on_each_member's_sign": {"agree": 2, "disagree": 0}, "on_each_pair's_order": {"agree": 1, "disagree": 0}, "mean_difference": -0.325, "mean_absolute_difference_as_percent_of_the_mean_size": 5.2, "mean_absolute_difference_in_changes_between_members_as_percent_of_their_mean_size": 12.5}, "rev-vdW-DF2 against r²SCAN+rVV10": {"on_each_member's_sign": {"agree": 2, "disagree": 0}, "on_each_pair's_order": {"agree": 1, "disagree": 0}, "mean_difference": -0.69, "mean_absolute_difference_as_percent_of_the_mean_size": 11.0, "mean_absolute_difference_in_changes_between_members_as_percent_of_their_mean_size": 25.0}, "ωB97M-V against r²SCAN+rVV10": {"on_each_member's_sign": {"agree": 2, "disagree": 0}, "on_each_pair's_order": {"agree": 1, "disagree": 0}, "mean_difference": -0.21, "mean_absolute_difference_as_percent_of_the_mean_size": 3.4, "mean_absolute_difference_in_changes_between_members_as_percent_of_their_mean_size": 16.7}, "RPBE against r²SCAN+rVV10": {"on_each_member's_sign": {"agree": 2, "disagree": 0}, "on_each_pair's_order": {"agree": 1, "disagree": 0}, "mean_difference": -1.64, "mean_absolute_difference_as_percent_of_the_mean_size": 26.2, "mean_absolute_difference_in_changes_between_members_as_percent_of_their_mean_size": 62.5}}}, {"quantity": "the energy of the whole removal from the bulk crystal, in eV", "methods_and_checks": ["A model of a step in thermal atomic layer etching. Materials and reagents are varied systematically, so this pair needn't be a known or workable etch. Each value is the energy of its equation's right side less the left, so a large positive one is a very unfavourable step. What isn't in square brackets is a gas. Each gas is the one written molecule, though some would condense or form dimers, as those of Al and Ga do strongly. Plane-wave PAW DFT, with no zero-point terms. Learned potentials proposed the structures, r²SCAN+rVV10 converged them, and any other method is a single point on those. RPBE has no dispersion term, so can put a state that dispersion binds, as it does a large adsorbed molecule, far too high. This sort missed our check against the temperatures at which chlorosilanes and TiCl₄ begin to etch fluoride powders, which tests only an order. Over 17 cases, the energy of an atom's whole removal from one flat face in r²SCAN+rVV10 put 28 of 38 like pairs (74%) in the measured order, where the mark was 75% and chance gives 50%. Those cases rest on seven slabs, and no other ligand or sort of surface was tested. With two or more ligands on the atom, one search alone can miss a far lower form. "], "members": [{"member": "1", "note": "[Mg's share of the crystal] + H(Me₂amd) → MgF(Me₂amd) + HF.", "r²SCAN+rVV10": 4.29, "HSE06-D3(BJ)": 4.11, "rev-vdW-DF2": 3.8, "RPBE": 3.09, "ωB97M-V": 4.13}, {"member": "2", "note": "[Mg's share of the crystal] + 2 H(Me₂amd) → Mg(Me₂amd)₂ + 2 HF. Its own record lists a doubt.", "r²SCAN+rVV10": 4.53, "HSE06-D3(BJ)": 4.31, "rev-vdW-DF2": 4.1, "RPBE": 3.48, "ωB97M-V": 4.41}], "agreement": {"margin": 0.03, "all methods but RPBE": {"on_each_member's_sign": {"agree": 2, "disagree": 0}, "on_each_pair's_order": {"agree": 1, "disagree": 0}}, "all methods": {"on_each_member's_sign": {"agree": 2, "disagree": 0}, "on_each_pair's_order": {"agree": 1, "disagree": 0}}, "HSE06-D3(BJ) against r²SCAN+rVV10": {"on_each_member's_sign": {"agree": 2, "disagree": 0}, "on_each_pair's_order": {"agree": 1, "disagree": 0}, "mean_difference": -0.2, "mean_absolute_difference_as_percent_of_the_mean_size": 4.5, "mean_absolute_difference_in_changes_between_members_as_percent_of_their_mean_size": 16.7}, "rev-vdW-DF2 against r²SCAN+rVV10": {"on_each_member's_sign": {"agree": 2, "disagree": 0}, "on_each_pair's_order": {"agree": 1, "disagree": 0}, "mean_difference": -0.46, "mean_absolute_difference_as_percent_of_the_mean_size": 10.4, "mean_absolute_difference_in_changes_between_members_as_percent_of_their_mean_size": 25.0}, "ωB97M-V against r²SCAN+rVV10": {"on_each_member's_sign": {"agree": 2, "disagree": 0}, "on_each_pair's_order": {"agree": 1, "disagree": 0}, "mean_difference": -0.14, "mean_absolute_difference_as_percent_of_the_mean_size": 3.2, "mean_absolute_difference_in_changes_between_members_as_percent_of_their_mean_size": 16.7}, "RPBE against r²SCAN+rVV10": {"on_each_member's_sign": {"agree": 2, "disagree": 0}, "on_each_pair's_order": {"agree": 1, "disagree": 0}, "mean_difference": -1.13, "mean_absolute_difference_as_percent_of_the_mean_size": 25.5, "mean_absolute_difference_in_changes_between_members_as_percent_of_their_mean_size": 62.5}}}]}